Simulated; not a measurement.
{"formula": "Sr2Co(PO4)2", "space_group": "P2_1/c", "property": "surface energy and band edges", "of": {"face": "(1 0 -1)", "termination": "2 O, with O at 0.25 Å, O (out of PO2) at 0.86 Å, SrP at 1.04 Å, half a plane of P2O6 at 1.42 Å, PO (out of PO2) at 1.88 Å, SrO2 at 2.21 Å, O at 2.35 Å and Co at 2.92 Å beneath it as cut"}, "method": {"name": "r²SCAN+U (U = 2.3 eV on Co) on a slab", "program": "dft"}, "notes": ["The cut isn't flat, but goes round some atoms.", "The cut breaks 24.5 Sr–O (2.50 to 3.01 Å) and 1.4 Co–O (2.05 Å) bonds per nm², for the two new faces together.", "In the slab's middle, the orbitals that have a U started from the crystal's own filling. Near its faces they went on from a thinner slab's, which had started from that too. The free atoms were slightly shaken. The outer ions' other fillings weren't searched, and one may lie lower.", "The slab is bare and stoichiometric. A learned potential (PET-OMat) chose its cut and starting positions, from which r²SCAN+U relaxed it, with its middle held.", "The remaining notes are on the crystal's structure and ground state.", "In our tests on oxides, the gap in r²SCAN with a U missed measured ones by 0.5 eV on average, and was about as often too wide as too narrow.", "r²SCAN+U can choose the wrong magnetic order, or give one to a crystal that really has none."], "caution": "Some of these results are doubtful; see the notes after them.", "structure": {"cell": {"a": 11.716, "b": 10.018, "c": 9.068, "beta": 97.35}, "sites": [["Sr", "4e", 0.1515, 0.1497, 0.6677], ["Sr", "4e", 0.1896, 0.728, 0.3376], ["Sr", "4e", 0.4946, 0.6139, 0.6965], ["Co", "2a", 0, 0, 0], ["Co", "4e", 0.3239, 0.1092, 0.3734], ["P", "4e", 0.0417, 0.0699, 0.2928], ["P", "4e", 0.2868, 0.0729, 0.9903], ["P", "4e", 0.3737, 0.6032, 0.0645], ["O", "4e", 0.0207, 0.1549, 0.1452], ["O", "4e", 0.0576, 0.575, 0.7393], ["O", "4e", 0.0657, 0.5843, 0.1296], ["O", "4e", 0.1485, 0.124, 0.3898], ["O", "4e", 0.165, 0.0199, 0.9318], ["O", "4e", 0.2951, 0.7106, 0.1154], ["O", "4e", 0.2918, 0.1281, 0.1478], ["O", "4e", 0.3161, 0.1864, 0.8848], ["O", "4e", 0.3412, 0.0414, 0.6041], ["O", "4e", 0.3605, 0.6043, 0.8913], ["O", "4e", 0.3735, 0.5389, 0.4723], ["O", "4e", 0.5022, 0.132, 0.3637]], "relaxed_in": "r²SCAN+U (U = 2.3 eV on Co)", "starting_structure": "a measured one from the Crystallography Open Database", "slab": {"atoms": 234, "thickness_A": 22.8, "surface_cell": {"a": 10.02, "b": 13.87, "gamma": 90.0}}}, "values": {"surface_energy_J_per_m2": null, "ionisation_energy_eV": null, "electron_affinity_eV": null}, "ground_state": {"method": "r²SCAN+U", "program": "dft", "energy_above_hull_meV_per_atom": 0, "magnetic_order": "ferrimagnetic", "kind_of_order_is_decided_in_this_method": false}, "notes_on_the_results": {"notes": ["The slab, or the cell that it's set against, may not have kept the crystal's state of spins and orbitals. More than 3.5 Å below the face, neighbouring atoms move 0.9 Å against each other as the slab relaxes, so it may no longer be a piece of this crystal. So its figures are unreliable, and none is given as a value.", "The remaining notes are on the crystal's structure and ground state.", "The magnetic order is undecided, since the lowest states are too close to rank with confidence."], "on_the_method": {"known_error": "None applies, since it gives no value."}}, "run_times": {"this_property": ["The learned potential PET-OMat, first guess at the structure, which DFT may not use (78 atoms): 17 s on 4 vCPUs (AMD EPYC).", "The learned potential PET-OMat, screening and relaxations of candidate slabs, 5 runs: from 9 s (at most 96 atoms) to 25 min (at most 200 atoms, 9 faces) on 16 vCPUs (AMD EPYC), summing to 42 min.", "r²SCAN+U relaxation in a fixed cell, 10 runs (spin-polarised): from 2.1 min (78 atoms, 4 k-points, cell with vacuum, 7 steps) to 18 min (156 atoms, 4 k-points, cell with vacuum, 17 steps) on 16 vCPUs, summing to 71 min.", "r²SCAN+U relaxation in a fixed cell (234 atoms, 4 k-points, spin-polarised, cell with vacuum, 14 steps): 25 min on 32 vCPUs (Intel Xeon).", "r²SCAN+U single point, 17 runs (spin-polarised): from 48 s (78 atoms, 4 k-points, cell with vacuum) to 14 min (234 atoms, 4 k-points, cell with vacuum) on 16 vCPUs, summing to 75 min.", "r²SCAN+U single point (234 atoms, 24 k-points, spin-polarised, cell with vacuum): 44 min on 32 vCPUs (AMD EPYC).", "r²SCAN+U single point with band energies, 6 runs (spin-polarised): from 29 s (78 atoms, 6 k-points, bands at 1 k-point) to 28 min (234 atoms, 6 k-points, bands at 14 k-points, cell with vacuum) on 16 vCPUs, summing to 69 min.", "HSE06 single point with band energies (78 atoms, 4 k-points, bands at 4 k-points, spin-polarised): 3.0 min on 32 vCPUs (AMD EPYC).", "HSE06 single point, 3 runs (4 k-points, spin-polarised, cell with vacuum): from 2.2 h (78 atoms) to 11 h (156 atoms) on 32 vCPUs, summing to 16 h.", "Together these used 609 vCPU-hours.", "These runs were for 5 cuts of its faces together."]}}